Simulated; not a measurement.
{"series": "Permittivity and gap: a (hkl) superlattice of rutile TiO₂ and GeO₂, with 7 and 1 planes of cations in turn, stress-free", "what_changes": "the layers' plane", "about": "These values are gathered from the members' own records, and the series may have further members that aren't given here. A pair of members is compared in the methods that have both. The methods disagree on it if two put it in opposite orders, each by more than any stated margin, and it's otherwise too close to tell if one is within that margin. Signs are counted likewise. A percentage is null where the mean size is within the margin. Agreement between methods doesn't show that they're right.", "quantities": [{"quantity": "1000 over the static permittivity normal to the layers", "methods_and_checks": ["DFT in VASP at 0 K, in small ordered cells, from structures that the learned potential PET-MAD proposed. Each functional has its own relaxations. A ferroelectric cell's permittivity is that of one frozen domain. So a dopant or strain that makes it more polar can lower it here, and yet raise it at room temperature, by bringing the Curie point nearer. No such permittivity has a check against measurements. Of the checks against measurements that bear on such cells, r²SCAN+rVV10 passed 1 and missed 2, as the members' records say. None was of a superlattice. Undoped rutile TiO₂ is much too soft here. Its permittivity in r²SCAN+rVV10 is about 270 along a and 440 along c, against a measured 90 and 167 at room temperature, and 115 and 251 at 4 K (Samara and Peercy). So it probably turns polar too readily with strain or dopants. In PBEsol even the stress-free crystal distorts, by its vibration at (½, ½, ¼), which the real one doesn't."], "members": [{"member": "(001)", "r²SCAN+rVV10": 6.1, "PBEsol": 4.6, "LDA": 6.2}, {"member": "(100)", "r²SCAN+rVV10": 12.1, "PBEsol": 10.3, "LDA": 13.3}], "agreement": {"margin": 0.4, "all methods": {"on_each_member's_sign": {"agree": 2, "disagree": 0}, "on_each_pair's_order": {"agree": 1, "disagree": 0}}, "PBEsol against r²SCAN+rVV10": {"on_each_member's_sign": {"agree": 2, "disagree": 0}, "on_each_pair's_order": {"agree": 1, "disagree": 0}, "mean_difference": -1.65, "mean_absolute_difference_as_percent_of_the_mean_size": 18.1, "mean_absolute_difference_in_changes_between_members_as_percent_of_their_mean_size": 5.0}, "LDA against r²SCAN+rVV10": {"on_each_member's_sign": {"agree": 2, "disagree": 0}, "on_each_pair's_order": {"agree": 1, "disagree": 0}, "mean_difference": 0.65, "mean_absolute_difference_as_percent_of_the_mean_size": 7.1, "mean_absolute_difference_in_changes_between_members_as_percent_of_their_mean_size": 18.3}}}, {"quantity": "1000 over the mean static permittivity", "methods_and_checks": ["DFT in VASP at 0 K, in small ordered cells, from structures that the learned potential PET-MAD proposed. Each functional has its own relaxations. A ferroelectric cell's permittivity is that of one frozen domain. So a dopant or strain that makes it more polar can lower it here, and yet raise it at room temperature, by bringing the Curie point nearer. No such permittivity has a check against measurements. Of the checks against measurements that bear on such cells, r²SCAN+rVV10 passed 1 and missed 2, as the members' records say. None was of a superlattice. Undoped rutile TiO₂ is much too soft here. Its permittivity in r²SCAN+rVV10 is about 270 along a and 440 along c, against a measured 90 and 167 at room temperature, and 115 and 251 at 4 K (Samara and Peercy). So it probably turns polar too readily with strain or dopants. In PBEsol even the stress-free crystal distorts, by its vibration at (½, ½, ¼), which the real one doesn't."], "members": [{"member": "(001)", "r²SCAN+rVV10": 6.1, "PBEsol": 5.2, "LDA": 5.7}, {"member": "(100)", "r²SCAN+rVV10": 6.2, "PBEsol": 3.2, "LDA": 7.1}], "agreement": {"margin": 0.3, "all methods": {"on_each_member's_sign": {"agree": 2, "disagree": 0}, "on_each_pair's_order": {"agree": 0, "disagree": 1}}, "PBEsol against r²SCAN+rVV10": {"on_each_member's_sign": {"agree": 2, "disagree": 0}, "on_each_pair's_order": {"agree": 0, "disagree": 0, "too_close_to_tell": 1}, "mean_difference": -1.95, "mean_absolute_difference_as_percent_of_the_mean_size": 31.7, "mean_absolute_difference_in_changes_between_members_as_percent_of_their_mean_size": null}, "LDA against r²SCAN+rVV10": {"on_each_member's_sign": {"agree": 2, "disagree": 0}, "on_each_pair's_order": {"agree": 0, "disagree": 0, "too_close_to_tell": 1}, "mean_difference": 0.25, "mean_absolute_difference_as_percent_of_the_mean_size": 10.6, "mean_absolute_difference_in_changes_between_members_as_percent_of_their_mean_size": null}}}, {"quantity": "the permittivity between fields of ±1 MV/cm normal to the layers", "methods_and_checks": ["DFT in VASP at 0 K, in small ordered cells, from structures that the learned potential PET-MAD proposed. Each functional has its own relaxations. Of the checks against measurements that bear on such cells, r²SCAN+rVV10 passed none and missed 1, as the members' records say. None was of a superlattice."], "members": [{"member": "(001)", "r²SCAN+rVV10": 148.0, "PBEsol": 176.0, "LDA": 147.0}, {"member": "(100)", "r²SCAN+rVV10": 82.9, "PBEsol": 96.1, "LDA": 74.6}], "agreement": {"margin": 4.4, "all methods": {"on_each_member's_sign": {"agree": 2, "disagree": 0}, "on_each_pair's_order": {"agree": 1, "disagree": 0}}, "PBEsol against r²SCAN+rVV10": {"on_each_member's_sign": {"agree": 2, "disagree": 0}, "on_each_pair's_order": {"agree": 1, "disagree": 0}, "mean_difference": 20.6, "mean_absolute_difference_as_percent_of_the_mean_size": 17.8, "mean_absolute_difference_in_changes_between_members_as_percent_of_their_mean_size": 22.7}, "LDA against r²SCAN+rVV10": {"on_each_member's_sign": {"agree": 2, "disagree": 0}, "on_each_pair's_order": {"agree": 1, "disagree": 0}, "mean_difference": -4.65, "mean_absolute_difference_as_percent_of_the_mean_size": 4.0, "mean_absolute_difference_in_changes_between_members_as_percent_of_their_mean_size": 11.2}}}, {"quantity": "the gap, in eV", "methods_and_checks": ["DFT in VASP at 0 K, in small ordered cells, from structures that the learned potential PET-MAD proposed. Each functional has its own relaxations, but for the hybrids and any G₀W₀, which are on the r²SCAN+rVV10 structures. Of the checks against measurements that bear on such cells, HSE06 passed 1 and missed none, as the members' records say. None was of a superlattice."], "members": [{"member": "(001)", "r²SCAN+rVV10": 2.17, "PBEsol": 1.81, "LDA": 1.74, "HSE06": 3.4, "dielectric-dependent hybrid": 3.07}, {"member": "(100)", "r²SCAN+rVV10": 2.12, "PBEsol": 1.74, "LDA": 1.72, "HSE06": 3.33, "dielectric-dependent hybrid": 2.99}], "agreement": {"margin": 0.02, "all methods": {"on_each_member's_sign": {"agree": 2, "disagree": 0}, "on_each_pair's_order": {"agree": 0, "disagree": 0, "too_close_to_tell": 1}}, "PBEsol against r²SCAN+rVV10": {"on_each_member's_sign": {"agree": 2, "disagree": 0}, "on_each_pair's_order": {"agree": 1, "disagree": 0}, "mean_difference": -0.37, "mean_absolute_difference_as_percent_of_the_mean_size": 17.2, "mean_absolute_difference_in_changes_between_members_as_percent_of_their_mean_size": 40.0}, "LDA against r²SCAN+rVV10": {"on_each_member's_sign": {"agree": 2, "disagree": 0}, "on_each_pair's_order": {"agree": 0, "disagree": 0, "too_close_to_tell": 1}, "mean_difference": -0.415, "mean_absolute_difference_as_percent_of_the_mean_size": 19.3, "mean_absolute_difference_in_changes_between_members_as_percent_of_their_mean_size": 60.0}, "HSE06 against r²SCAN+rVV10": {"on_each_member's_sign": {"agree": 2, "disagree": 0}, "on_each_pair's_order": {"agree": 1, "disagree": 0}, "mean_difference": 1.22, "mean_absolute_difference_as_percent_of_the_mean_size": 56.9, "mean_absolute_difference_in_changes_between_members_as_percent_of_their_mean_size": 40.0}, "dielectric-dependent hybrid against r²SCAN+rVV10": {"on_each_member's_sign": {"agree": 2, "disagree": 0}, "on_each_pair's_order": {"agree": 1, "disagree": 0}, "mean_difference": 0.885, "mean_absolute_difference_as_percent_of_the_mean_size": 41.3, "mean_absolute_difference_in_changes_between_members_as_percent_of_their_mean_size": 60.0}}}]}